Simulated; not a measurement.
{"material": "amorphous SiO₂/largely crystalline HfO₂ with an oxide layer of 75% Ta and 25% B", "family": "dipole layers between amorphous silica and largely crystalline hafnia", "design": {"dopant": "Ta", "codopant": "B", "share": 25}, "added_cations_1e14_per_cm2": {"B": 1.81, "Ta": 5.44}, "method": "Learned potentials made this structure. NEP89 quenched the two films, and PET-MAD relaxed them, and then, with every mass set to 25 u, melted the middle of the stack at 5000 K, held it at 3200 K for 4.5 ps, cooled it to 1400 K in 9 ps and then to 100 K, and relaxed it. r²SCAN at 500 eV (PAW, Γ point, dipole correction) then relaxed it for up to 12 steps, towards 0.12 eV/Å. Atoms tagged 0 stayed where the potentials put them, and those tagged 2 moved as one body. The undoped stacks' and crystalline oxides' values were calculated beforehand in the DFT code, with the same PAW files. A threshold shift is the vacuum step of a blank, which is the same stack with a layer of HfO₂, less this stack's.", "check_against_measurements": "This method missed its check: for six elements, differences between mean shifts were 0.32 V off, where 0.25 was allowed and predicting no change gives 0.44. That supports a large change's direction, and not its size. The other quantities are unchecked.", "limits": "There is no silicon channel, gate metal or fixed charge, and the layer was put at the interface by hand. The potentials have no explicit long-range electrostatics. PET-MAD's energies favour large dipoles more than r²SCAN's do, so it probably exaggerates differences between layers. The slab's free faces can set its gap. The melt's height is fixed by an assumed volume for each oxide, which the added thickness mostly repeats.", "note": "This is one small glass. Its step scatters from glass to glass by 0.6 to 1.2 V, depending on the layer, so only the mean of many is a prediction. A state's shares are as the DFT code divides it among the atoms, and another division would give other shares.", "zero_of_the_shifts": "The blank only adds HfO₂ to HfO₂, which should shift nothing, yet its vacuum step lies 0.26 ± 0.05 V from that of the stack with no layer, for an unknown cause. So the zero of these shifts is unsure by about that much, and those from the blank were mostly more negative than the measured ones. This layer's mean shift is negative from the blank and positive from the stack with no layer, so the calculation doesn't show which way it moves a threshold.", "threshold_shift_of_all_cells_V": {"mean": -0.189, "standard_error": 0.071, "cells": 127, "mean_from_the_stack_with_no_layer": 0.075}, "r2SCAN": {"vacuum_step_hafnia_less_silica_eV": -1.719, "slab_gap_eV": 4.088, "highest_filled_state_shares": {"O": 0.95, "Si": 0.0, "Hf": 0.02, "Ta": 0.02, "B": 0.0}, "lowest_empty_state_shares": {"O": 0.35, "Si": 0.0, "Hf": 0.12, "Ta": 0.53, "B": 0.0}, "threshold_shift_V": 0.101, "largest_force_left_eV_per_angstrom": 0.435, "dopants": {"B": {"effective_coordination_number": 3.44, "oxygen_bond_angstrom": 1.427, "share_of_its_oxygens_on_Si": 0.86, "share_of_its_oxygens_on_Hf": 0.29}, "Ta": {"effective_coordination_number": 4.75, "oxygen_bond_angstrom": 1.914, "share_of_its_oxygens_on_Si": 0.22, "share_of_its_oxygens_on_Hf": 0.48}}, "Si_O_Si_bridges": 42, "oxygens_on_one_Si": 12, "O_O_bonds": 0}, "structure_from_the_learned_potentials": {"cell_angstrom": [10.5, 10.5, 29.0], "elements": "O O O O Si O Si O O O O O Si O O Si Si Si O Si Si O O O Si O Si O O Si O O O Si O O O O O Si Si O O Si O O O O O Si Si O O O O O O Si Si O Si O O O Si Si O O Si O O Si O O Hf Hf O O O O O O O O O Hf Hf O Hf O Hf Hf Hf Hf O O Hf O Hf O O O O O O O O Hf Hf O Hf Hf Hf O O O Hf O O O O O O Hf O Hf O O O O O O Hf Hf O O O Hf O O O O Hf Hf O O O O O Ta O O O Ta B O Ta Ta Ta O B O O O O O O O O Ta", "tags": "10110000110111101011100100001110110111110001000101110100000011100101001011211212112221121211122221221211121222221122222121121111121221211112221211111111111111111111111111", "positions_angstrom": [[3.563, 8.347, 9.855], [8.443, 6.073, 7.569], [6.183, 5.729, 12.4], [4.889, 10.386, 11.306], [9.724, 2.888, 8.051], [2.887, 0.908, 7.755], [4.263, 3.494, 6.723], [10.034, 6.24, 5.559], [0.664, 8.866, 10.006], [10.425, 8.574, 12.651], [4.219, 4.968, 6.056], [0.086, 4.982, 11.591], [3.553, 1.806, 8.981], [4.345, 6.024, 10.617], [2.548, 4.326, 11.613], [7.697, 0.242, 5.58], [2.522, 2.715, 11.904], [8.454, 5.959, 5.936], [6.876, 1.778, 10.784], [3.689, 4.993, 14.701], [4.75, 6.418, 12.156], [3.634, 6.554, 7.918], [2.22, 6.694, 5.754], [8.606, 3.741, 11.392], [1.938, 1.7, 6.669], [7.77, 4.581, 5.346], [6.352, 8.117, 5.84], [4.83, 7.526, 5.696], [7.438, 4.031, 9.132], [5.93, 0.54, 10.25], [7.127, 5.094, 14.89], [3.028, 2.708, 5.967], [8.912, 8.791, 8.684], [8.605, 5.187, 8.884], [8.655, 2.882, 6.863], [9.085, 2.038, 9.315], [4.703, 8.033, 12.205], [3.883, 6.003, 13.472], [2.782, 1.989, 10.432], [7.947, 2.851, 10.188], [7.491, 9.409, 8.223], [9.236, 10.458, 5.137], [0.541, 7.594, 7.654], [1.123, 8.519, 11.557], [6.641, 9.567, 5.108], [3.904, 3.24, 8.315], [10.012, 4.357, 8.685], [6.808, 9.86, 9.609], [6.643, 8.289, 7.423], [3.399, 6.748, 9.486], [7.11, 6.144, 13.665], [2.416, 9.473, 11.866], [7.672, 0.173, 7.214], [2.217, 4.402, 14.589], [0.144, 10.117, 7.422], [0.609, 8.67, 5.253], [5.844, 3.1, 6.552], [0.024, 8.908, 8.502], [0.727, 7.261, 6.054], [7.322, 1.73, 5.028], [1.55, 5.526, 11.167], [2.091, 6.516, 17.816], [1.944, 5.999, 9.671], [1.306, 0.767, 5.497], [0.179, 10.134, 5.791], [3.905, 9.09, 11.296], [0.671, 2.4, 7.47], [9.18, 2.626, 14.078], [3.73, 6.478, 6.32], [7.495, 7.1, 5.294], [4.996, 1.126, 9.102], [7.357, 3.101, 5.935], [4.964, 5.379, 20.249], [2.985, 0.417, 18.497], [7.475, 7.147, 23.544], [1.069, 3.783, 19.852], [8.864, 7.9, 15.127], [8.623, 1.897, 23.972], [6.508, 2.34, 15.66], [8.949, 3.649, 22.159], [7.662, 4.076, 17.663], [10.193, 6.992, 18.333], [3.373, 5.394, 23.969], [0.976, 3.644, 21.966], [0.936, 8.897, 23.924], [8.919, 8.685, 18.601], [6.795, 0.325, 19.966], [8.624, 8.895, 23.972], [9.285, 2.008, 18.444], [6.224, 3.649, 21.959], [1.162, 7.08, 19.86], [2.339, 1.925, 17.124], [1.103, 10.398, 19.527], [7.476, 3.647, 23.545], [3.379, 8.901, 23.968], [6.183, 8.899, 23.913], [4.815, 8.899, 22.438], [2.355, 5.418, 20.057], [10.067, 8.898, 22.45], [3.378, 1.898, 23.968], [4.703, 7.239, 18.445], [3.695, 3.647, 22.151], [8.055, 9.352, 16.982], [5.664, 0.107, 18.379], [7.606, 7.012, 18.247], [3.699, 7.148, 22.159], [4.673, 3.651, 14.523], [4.814, 1.899, 22.438], [7.478, 0.146, 23.545], [0.934, 1.899, 23.926], [10.066, 1.898, 22.451], [2.228, 3.646, 23.549], [6.222, 3.622, 19.826], [7.486, 8.804, 20.068], [8.948, 7.15, 22.154], [6.178, 5.398, 23.916], [2.228, 7.147, 23.549], [6.225, 7.146, 21.957], [0.977, 7.15, 21.965], [5.434, 8.962, 16.571], [3.698, 0.15, 22.152], [8.842, 0.172, 19.167], [2.493, 3.504, 18.327], [2.233, 0.147, 23.55], [2.984, 8.974, 16.795], [6.263, 7.142, 19.828], [10.321, 5.284, 14.466], [0.126, 1.94, 20.303], [7.494, 5.312, 20.146], [0.931, 5.402, 23.917], [2.365, 8.69, 19.47], [8.621, 5.4, 23.968], [4.812, 5.397, 22.44], [3.726, 5.404, 18.473], [6.182, 1.9, 23.912], [4.978, 8.956, 20.225], [10.283, 5.399, 20.338], [6.112, 4.169, 16.294], [7.332, 10.374, 14.448], [8.951, 0.147, 22.159], [0.977, 0.146, 21.969], [6.226, 0.147, 21.959], [8.822, 5.41, 18.692], [10.062, 5.401, 22.444], [0.355, 9.355, 17.77], [4.251, 5.407, 16.186], [0.693, 1.282, 18.056], [5.12, 3.927, 18.116], [0.863, 2.582, 15.824], [4.292, 9.314, 18.336], [1.118, 2.538, 12.727], [8.55, 6.385, 12.971], [8.817, 5.918, 10.308], [1.445, 8.038, 16.91], [9.282, 4.936, 11.183], [10.394, 8.81, 20.299], [8.022, 1.541, 15.045], [0.489, 3.516, 14.288], [6.966, 8.854, 15.572], [10.188, 3.853, 18.394], [3.894, 2.47, 14.326], [6.465, 7.477, 14.337], [1.063, 7.603, 15.162], [1.657, 6.978, 11.926], [7.705, 2.245, 19.726], [8.915, 1.371, 16.588], [3.485, 1.804, 15.426], [3.63, 2.2, 12.991], [5.263, 1.91, 20.38], [10.02, 7.169, 13.971]]}, "structure_after_r2SCAN": {"cell_angstrom": [10.5, 10.5, 29.0], "elements": "O O O O Si O Si O O O O O Si O O Si Si Si O Si Si O O O Si O Si O O Si O O O Si O O O O O Si Si O O Si O O O O O Si Si O O O O O O Si Si O Si O O O Si Si O O Si O O Si O O Hf Hf O O O O O O O O O Hf Hf O Hf O Hf Hf Hf Hf O O Hf O Hf O O O O O O O O Hf Hf O Hf Hf Hf O O O Hf O O O O O O Hf O Hf O O O O O O Hf Hf O O O Hf O O O O Hf Hf O O O O O Ta O O O Ta B O Ta Ta Ta O B O O O O O O O O Ta", "tags": "10110000110111101011100100001110110111110001000101110100000011100101001011211212112221121211122221221211121222221122222121121111121221211112221211111111111111111111111111", "positions_angstrom": [[3.581, 8.397, 9.792], [8.443, 6.073, 7.569], [6.385, 5.745, 12.067], [4.869, 10.451, 11.23], [9.724, 2.888, 8.051], [2.887, 0.908, 7.755], [4.263, 3.494, 6.723], [10.034, 6.24, 5.559], [0.704, 8.885, 9.986], [10.442, 8.656, 12.617], [4.219, 4.968, 6.056], [0.116, 4.798, 11.46], [3.641, 1.772, 8.906], [4.398, 6.048, 10.496], [2.617, 4.32, 11.474], [7.697, 0.242, 5.58], [2.739, 2.707, 11.735], [8.454, 5.959, 5.936], [6.879, 1.815, 10.766], [4.02, 4.949, 14.485], [4.945, 6.455, 11.966], [3.634, 6.554, 7.918], [2.22, 6.694, 5.754], [8.48, 3.849, 11.45], [1.938, 1.7, 6.669], [7.77, 4.581, 5.346], [6.352, 8.117, 5.84], [4.83, 7.526, 5.696], [7.449, 4.081, 9.133], [5.974, 0.575, 10.207], [7.372, 5.153, 14.554], [3.028, 2.708, 5.967], [8.918, 8.798, 8.691], [8.639, 5.219, 8.906], [8.655, 2.882, 6.863], [9.087, 2.083, 9.347], [4.848, 8.062, 12.052], [4.133, 6.012, 13.3], [2.868, 1.912, 10.329], [7.957, 2.933, 10.222], [7.491, 9.409, 8.223], [9.236, 10.458, 5.137], [0.541, 7.594, 7.654], [1.125, 8.528, 11.523], [6.641, 9.567, 5.108], [3.904, 3.24, 8.315], [10.012, 4.357, 8.685], [6.831, 9.85, 9.626], [6.643, 8.289, 7.423], [3.405, 6.801, 9.454], [7.403, 6.104, 13.267], [2.477, 9.368, 11.877], [7.672, 0.173, 7.214], [2.57, 4.304, 14.414], [0.144, 10.117, 7.422], [0.609, 8.67, 5.253], [5.844, 3.1, 6.552], [0.024, 8.908, 8.502], [0.727, 7.261, 6.054], [7.322, 1.73, 5.028], [1.514, 5.463, 11.098], [2.586, 6.483, 17.468], [1.938, 6.124, 9.691], [1.306, 0.767, 5.497], [0.179, 10.134, 5.791], [3.958, 9.113, 11.229], [0.671, 2.4, 7.47], [9.525, 2.603, 13.809], [3.73, 6.478, 6.32], [7.495, 7.1, 5.294], [5.094, 1.116, 8.988], [7.357, 3.101, 5.935], [5.493, 5.368, 19.882], [3.504, 0.384, 18.141], [8.026, 7.144, 23.156], [1.554, 3.766, 19.464], [9.105, 7.486, 14.899], [9.173, 1.894, 23.584], [6.874, 2.283, 15.329], [9.5, 3.646, 21.771], [8.133, 4.127, 17.213], [10.714, 7.013, 17.905], [3.923, 5.391, 23.581], [1.526, 3.642, 21.578], [1.487, 8.894, 23.536], [9.418, 8.702, 18.188], [7.268, 0.302, 19.552], [9.175, 8.892, 23.584], [9.791, 1.968, 18.063], [6.774, 3.646, 21.571], [1.661, 7.048, 19.485], [2.83, 1.872, 16.794], [1.664, 10.369, 19.194], [8.026, 3.644, 23.157], [3.929, 8.898, 23.58], [6.733, 8.896, 23.525], [5.365, 8.896, 22.051], [2.856, 5.393, 19.713], [10.617, 8.895, 22.062], [3.928, 1.895, 23.58], [5.199, 7.214, 18.108], [4.245, 3.644, 21.763], [8.642, 9.327, 16.5], [6.168, 0.081, 17.937], [8.108, 7.033, 17.846], [4.249, 7.145, 21.771], [5.051, 3.658, 14.238], [5.365, 1.896, 22.05], [8.029, 0.143, 23.157], [1.484, 1.896, 23.539], [10.616, 1.895, 22.063], [2.778, 3.643, 23.161], [6.734, 3.609, 19.457], [7.996, 8.79, 19.675], [9.498, 7.148, 21.766], [6.728, 5.395, 23.528], [2.778, 7.144, 23.161], [6.775, 7.143, 21.569], [1.528, 7.147, 21.577], [5.944, 8.827, 16.22], [4.248, 0.147, 21.764], [9.285, 0.155, 18.773], [2.967, 3.476, 17.963], [2.783, 0.144, 23.162], [3.468, 8.944, 16.412], [6.797, 7.128, 19.437], [10.681, 5.199, 14.32], [0.605, 1.943, 19.949], [8.023, 5.312, 19.72], [1.481, 5.399, 23.529], [2.883, 8.64, 19.057], [9.171, 5.397, 23.58], [5.362, 5.394, 22.053], [4.214, 5.372, 18.138], [6.732, 1.897, 23.524], [5.504, 8.989, 19.826], [10.789, 5.409, 19.93], [6.51, 4.12, 15.956], [7.718, 10.302, 14.097], [9.501, 0.144, 21.771], [1.527, 0.143, 21.581], [6.776, 0.144, 21.571], [9.32, 5.413, 18.247], [10.612, 5.398, 22.056], [0.875, 9.38, 17.418], [4.634, 5.368, 15.939], [1.208, 1.253, 17.767], [5.589, 3.868, 17.785], [1.231, 2.44, 15.582], [4.81, 9.262, 17.928], [1.414, 2.368, 12.606], [8.906, 6.056, 12.593], [8.868, 6.004, 10.276], [1.916, 8.02, 16.596], [9.193, 5.131, 11.39], [10.919, 8.8, 19.914], [8.378, 1.473, 14.718], [0.822, 3.406, 14.096], [7.453, 8.752, 15.187], [10.661, 3.83, 18.017], [4.295, 2.474, 14.02], [6.914, 7.563, 13.767], [1.388, 7.627, 14.863], [1.461, 6.898, 11.985], [8.197, 2.243, 19.302], [9.299, 1.339, 16.248], [3.938, 1.752, 15.104], [3.969, 2.27, 12.704], [5.768, 1.898, 19.989], [10.408, 7.016, 13.763]]}, "run_times": ["melt and quench of 2 cells with the learned potential PET-MAD, 64 runs (170 atoms): 2,229 to 7,857 s each on 4 vCPUs (AMD EPYC, Intel Xeon).", "r²SCAN relaxation, 128 runs (170 atoms): 117 to 1,176 s each on 16 vCPUs (AMD EPYC, Intel Xeon).", "HSE06 single point, 4 runs (170 atoms): 427 to 1,407 s each on 16 vCPUs (AMD EPYC, Intel Xeon)."]}